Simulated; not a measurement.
{"formula": "LaPd2ZnGa", "space_group": "I-4m2", "property": "orbital make-up of the electronic states", "method": {"name": "r²SCAN, with Löwdin's projections of the states", "program": "our DFT code", "known_error": "In our tests on 61 crystals, our DFT code and VASP agreed within 0.05 eV on a centre and 1 point on a share nine times in ten, but another choice of orbitals often changes a share by 10 to 60% of itself, and typically moves a centre by 0.1 eV, or by 0.3 for an early metal's d and 0.7 for a metal's p."}, "notes": ["Our DFT code projects the states on free atoms' orbitals, made orthogonal by Löwdin's method, and our own script averages over energy, so counts and shares are approximate.", "A shell's centre is the mean energy of the middle 80% of its filled states, over all its element's atoms, and its marks are the means around their 10% and 90% points. Its count includes its share of the bonds, so a formally empty shell has one too.", "In our tests against measurement (in arXiv:1505.05245 and arXiv:2007.11150), r²SCAN put the d states of Zn and Cd 1.6 to 3.2 eV too high.", "Energies are from the Fermi level, and states are counted down to −12 eV, or −17 for La 5d, Zn 3d, Ga 4s and Ga 4p. A shell may have gaps between its marks, so its centre is a mean and needn't be a level. Weight in a distant band can pull a mark far out, and the centre too.", "Densities of states are of both spins, and are converged to about 5%, except beside narrow peaks and in dips. Those at the Fermi level are averaged over about 0.1 eV, so beside a steep edge they take in its tail.", "The rest of the states lies in shells that aren't named, such as most elements' outer s, or in no orbital, as between the atoms. Most metals' empty p shells aren't projected on, so their neighbours' counts and shares take in part of that weight.", "The d shell of La is wide enough to take in part of the neighbours' states, so its weight in the filled states and at the Fermi level can be too high.", "The f shell of La is empty in the free atom, so its count is mixed in from other states, and its weight in the filled states and at the Fermi level depends much on the projection."], "structure": {"cell": {"a": 4.256, "c": 10.873}, "sites": [["La", "2a", 0, 0, 0], ["Pd", "4e", 0, 0, 0.3764], ["Zn", "2c", 0, 0.5, 0.25], ["Ga", "2d", 0, 0.5, 0.75]], "relaxed_in": "r²SCAN", "starting_structure": "a calculated one from the Alexandria database"}, "values": {"filled_shells": {"La 5d": {"electrons_per_atom": 2.0, "centre_eV": -2.41, "lower_mark_eV": -5.9, "upper_mark_eV": -0.3}, "La 4f": {"electrons_per_atom": 0.2, "centre_eV": -1.86, "lower_mark_eV": -4.5, "upper_mark_eV": -0.2}, "Pd 4d": {"electrons_per_atom": 9.3, "centre_eV": -3.4, "lower_mark_eV": -4.7, "upper_mark_eV": -2.1}, "Zn 3d": {"electrons_per_atom": 10.0, "centre_eV": -7.43, "lower_mark_eV": -7.6, "upper_mark_eV": -7.0}, "Ga 4s": {"electrons_per_atom": 1.3, "centre_eV": -6.59, "lower_mark_eV": -8.4, "upper_mark_eV": -1.5}, "Ga 4p": {"electrons_per_atom": 2.3, "centre_eV": -2.97, "lower_mark_eV": -6.0, "upper_mark_eV": -0.4}}, "states_at_the_fermi_level_per_eV_per_atom": 0.54, "mean_states_per_eV_per_atom_in_ranges_from_the_fermi_level": {"−1.5 to 0 eV": 0.44, "−0.3 to 0 eV": 0.52, "0 to 0.3 eV": 0.65, "0 to 1.5 eV": 0.61}, "shares_at_the_fermi_level_percent": {"La 5d": 30, "Ga 4p": 26, "Pd 4d": 15, "La 4f": 4, "Ga 4s": 3, "the rest": 22}, "states_at_the_fermi_level_per_eV_per_atom_of_its_element": {"La 5d": 0.8, "La 4f": 0.12, "Pd 4d": 0.2, "Zn 3d": 0.008, "Ga 4s": 0.073, "Ga 4p": 0.69}}, "ground_state": {"method": "r²SCAN", "program": "our DFT code", "energy_above_hull_meV_per_atom": 55, "magnetic_order": "none"}, "notes_on_the_results": {"notes": ["Within 1.5 eV of the Fermi level the density of states, per eV and atom and averaged over about 0.1 eV, is highest (0.73) at +0.30 eV. Within 1.5 eV of the Fermi level it is lowest (0.34) at −1.20 eV."]}, "run_times": {"this_property": ["Our DFT code, r²SCAN single point with density of states (5 atoms, 9×9×9 k-mesh, 17×17×17 k-mesh for the density of states): 46 s on 4 vCPUs (AMD EPYC)."]}}